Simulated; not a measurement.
{"material": "amorphous W₈₀La₂₀", "nominal_atomic_percent": {"La": 20.0, "W": 80.0}, "how_its_cells_were_made": "The learned potential PET-MAD-S 1.6 cooled 6 melts of about 100 atoms (starting temperature 2800 to 2900 K) at 22 to 66 K/ps, with its pressure corrected to DFT's, to 45% of their starting temperature, and then to 300 K in a few ps. VASP, in r²SCAN at one k-point, without spin, then relaxed each glass's atoms and volume at 0 K. So fast a quench leaves more disorder than a real glass has, and the composition may really crystallise or unmix.", "caution": "Some of these results are doubtful; see the notes after them.", "cell": "Number 3 of 6. One cell's values scatter about the glass's.", "atoms_in_the_cell": {"La": 20, "W": 80}, "structure": {"method": "A learned potential's quench, relaxed in r²SCAN by VASP.", "cubic_cell_side_angstrom": 12.811, "positions_angstrom": {"La": [[5.09, 11.74, 12.11], [3.99, 6.35, 0.3], [2.83, 2.27, 11.45], [4.18, 0.06, 2.88], [1.0, 4.65, 4.97], [7.9, 7.27, 2.59], [11.44, 7.1, 2.35], [0.38, 12.4, 0.31], [8.78, 10.76, 3.73], [10.7, 9.4, 0.15], [6.45, 8.72, 0.27], [4.43, 5.69, 3.26], [1.31, 8.65, 3.83], [12.0, 12.02, 3.77], [2.11, 9.76, 0.71], [8.58, 11.83, 0.92], [0.15, 2.84, 2.12], [5.23, 9.72, 4.0], [0.74, 6.15, 12.65], [4.84, 2.93, 1.1]], "W": [[7.17, 5.04, 0.22], [1.69, 9.47, 8.56], [10.85, 12.39, 10.9], [1.05, 1.12, 5.46], [0.74, 0.78, 9.65], [7.76, 2.01, 0.51], [10.4, 1.64, 0.03], [4.03, 4.15, 6.08], [6.62, 0.48, 5.24], [12.12, 8.59, 7.95], [11.24, 4.39, 11.72], [10.56, 9.63, 9.71], [2.42, 11.7, 5.09], [11.3, 6.85, 10.33], [5.76, 4.05, 10.95], [7.64, 3.06, 9.17], [2.08, 12.21, 7.64], [8.46, 9.52, 8.22], [9.25, 6.17, 4.93], [5.87, 6.65, 10.77], [5.55, 5.17, 8.32], [5.72, 9.33, 7.26], [9.89, 7.07, 7.8], [10.14, 8.67, 5.67], [10.82, 2.0, 9.88], [1.59, 7.39, 6.83], [9.33, 6.35, 12.46], [8.43, 0.57, 10.86], [3.26, 8.59, 10.95], [6.58, 5.41, 5.28], [4.18, 1.32, 6.23], [8.78, 3.46, 11.48], [4.56, 6.85, 6.33], [6.0, 1.42, 10.62], [11.34, 2.14, 5.07], [2.12, 2.17, 7.64], [7.6, 11.18, 6.47], [8.19, 5.56, 10.01], [3.37, 5.37, 10.37], [1.31, 7.02, 9.72], [8.55, 3.13, 4.97], [7.48, 7.97, 5.81], [0.43, 4.22, 9.93], [4.04, 10.46, 9.05], [6.15, 9.16, 10.1], [12.45, 2.98, 7.69], [0.47, 10.48, 6.27], [11.89, 0.41, 7.14], [7.64, 4.05, 2.72], [11.94, 6.89, 5.5], [10.77, 4.54, 6.29], [8.63, 8.05, 10.57], [10.56, 10.98, 6.77], [9.79, 1.82, 2.72], [6.61, 11.52, 9.13], [10.39, 4.46, 9.05], [12.43, 11.37, 9.0], [9.34, 0.41, 5.59], [3.14, 9.48, 6.38], [2.05, 11.37, 10.59], [3.95, 7.61, 8.74], [7.3, 1.22, 2.88], [9.54, 2.26, 7.41], [5.66, 2.9, 4.19], [6.98, 7.26, 8.3], [2.49, 4.9, 8.04], [9.41, 12.38, 8.58], [8.42, 10.71, 10.88], [10.6, 4.4, 3.6], [4.84, 11.71, 6.7], [9.78, 4.18, 1.13], [3.03, 2.48, 4.3], [12.54, 5.8, 7.92], [6.78, 0.82, 7.86], [0.21, 9.26, 10.76], [4.62, 2.83, 8.7], [12.64, 2.17, 11.76], [8.25, 5.02, 7.25], [6.52, 3.04, 6.73], [4.05, 0.3, 9.12]]}}, "density": {"method": "The volume that VASP's r²SCAN gave after the learned potential's quench.", "known_error": "Against 31 measured amorphous metals it was 3% high on average, and its root-mean-square error in a change was 9%.", "g_per_cm3": 13.8}, "resistivity": {"method": "Calculated by the Kubo–Greenwood formula, in r²SCAN without spin, by our plane-wave PAW DFT code, at 500 eV on a shifted 3×3×3 mesh. The formula's delta function is broadened to a half-width of 0.1 eV at 1/e of its height. The conductivity is averaged over the axes. The structure is VASP's relaxed one, with no thermal motion, so the temperature enters only by the Fermi function. Spin–orbit coupling, localisation beyond the cell, and a real sample's impurities, voids and surfaces are left out.", "known_error": "It narrowly missed our bar on 93 measured amorphous metals with under 40% of Mn, Fe and Co. It was about 10% low on average, and the root-mean-square error of the logarithm was 26% (32% among films), against 53% for one constant. By a split made afterwards, the 71 that are based on transition metals give 21% against 28%, with 83% of clearly different pairs in the right order, where our bar is 85%. All ten that measure over 300 µΩ cm came out at 0.4 to 0.7 of that. Only one of the 93 held nitrogen, and none was a boride or phosphide of an early transition metal.", "at_300_k_microohm_cm": 151.0, "at_other_broadenings_microohm_cm": {"0.05 eV": 156.0, "0.2 eV": 146.0, "0.4 eV": 142.0}, "notes_on_the_results": {"cautions": ["Among the checked alloys that were calculated at 100 to 200 µΩ cm, one constant did as well as this method (22%), so a small difference from another such alloy may not be real."]}}, "density_of_states": {"method": "Our sums over the same levels, in r²SCAN without spin, by our plane-wave PAW DFT code, each broadened by exp(−x²/s²) with s = 0.15 eV, and counting both spins.", "known_error": "It wasn't checked against measurements. A measured Sommerfeld coefficient is larger than the bare one, by the electrons' coupling to vibrations and spins.", "at_the_fermi_level_per_ev_and_atom": 0.82}, "notes_on_the_results": {"caution": ["Some or all of this alloy's cells have partly unmixed, into domains about as wide as a cell. So the values can depend on the cell's size, and needn't be a uniform glass's."]}, "run_times": ["r²SCAN ground state and Kubo–Greenwood sums in our DFT code (100 atoms): 513 s on 16 vCPUs (AMD EPYC)."]}